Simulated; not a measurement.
{"formula": "NaY(BH4)4", "space_group": "Cmcm", "property": "effective masses", "method": {"name": "r²SCAN without spin–orbit coupling or phonons, as the bare bands' conductivity masses, averaged over each edge's carriers at 300 K", "program": "The DFT code and BoltzTraP2 26.3.1", "known_error": "We have no test on bands as narrow as its holes', whose masses depend strongly on the functional, and whose real carriers often hop as small polarons, while in our tests the electrons' masses of 12 semiconductors were 8% off HSE06's."}, "notes": ["A carrier's mass is the harmonic mean over directions.", "The distance to the next band is the least at one k-point, among the states within 0.1 eV of the edge.", "Coordinates of k are in the reciprocal axes of the conventional cell.", "The remaining notes are on the crystal's structure and ground state.", "The gap in r²SCAN is typically 20 to 30% too narrow, by our tests."], "caution": "Some of these results are doubtful; see the notes after them.", "values": {"electron_mass_mₑ": 1.3, "electron_masses_by_direction_mₑ": {"along a": 0.99, "along b": 1.0, "along c": 3.5}, "electron_density_of_states_mass_mₑ": 2.0, "effective_density_of_conduction_states_at_300_K_per_cm3": 7.2e+19, "conduction_bottom_at": "near k = (0, 1, 0.17)", "distance_to_the_next_conduction_band_eV": 0.0, "hole_mass_mₑ": 4.7, "hole_masses_by_direction_mₑ": {"along a": 2.3, "along c": 6.8, "along b": 17}, "hole_density_of_states_mass_mₑ": 12, "effective_density_of_valence_states_at_300_K_per_cm3": 1.1e+21, "valence_top_at": "near k = (0.46, 0.08, 0.46)", "distance_to_the_next_valence_band_eV": 0.0}, "structure": {"cell": {"a": 8.393, "b": 12.166, "c": 9.037}, "sites": [["Na", "4a", 0, 0, 0], ["Y", "4c", 0, 0.3496, 0.25], ["B", "8f", 0, 0.2316, 0.0286], ["B", "8g", 0.2424, 0.466, 0.25], ["H", "8f", 0, 0.1766, 0.5813], ["H", "8f", 0, 0.3296, 0.5046], ["H", "8g", 0.1374, 0.0197, 0.25], ["H", "8g", 0.2284, 0.867, 0.25], ["H", "16h", 0.1184, 0.2151, 0.1066], ["H", "16h", 0.1601, 0.4858, 0.1405]], "relaxed_in": "r²SCAN", "starting_structure": "a calculated one from the Materials Project"}, "ground_state": {"method": "r²SCAN", "program": "dft", "energy_above_hull_meV_per_atom": 15, "magnetic_order": "none"}, "notes_on_the_results": {"notes": ["Two bands meet at the valence top.", "HSE06 puts the conduction bottom at zone-boundary point k = (0, 1, 0), so the electrons' masses may differ from these.", "HSE06 puts the valence top at zone-boundary point k = (0, 1, 0), so the holes' masses may differ from these."]}, "run_times": {"this_property": ["r²SCAN single point with band energies, 6 runs (44 atoms, 3×3×3 k-mesh): from 9 s (bands at 32 k-points) to 25 s (bands at 250 k-points) on 16 vCPUs (AMD EPYC), summing to 99 s.", "r²SCAN single point with band energies (44 atoms, 3×3×3 k-mesh, bands at 2 k-points): 12 s on 4 vCPUs (AMD EPYC).", "BoltzTraP2, band interpolation and Boltzmann transport (44 atoms, 10 bands, 500 irreducible k-points): 14 s on 4 vCPUs (AMD EPYC).", "Together these used 28 vCPU-minutes."]}}